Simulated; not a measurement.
{"formula": "FeRhI6", "space_group": "P-31m", "property": "magnetic ordering temperature, exchange couplings and magnons", "method": {"name": "r²SCAN+U+rVV10 (U = 2.5 eV on Fe) fit to collinear orders' energies, with a classical Monte Carlo", "program": "The DFT code and UppASD 6.0.2", "known_error": "On oxides and fluorides with a U it was mostly too low, and came within a quarter of the measured ordering temperature for 7 of 9 in our first test but only 1 of 11 in a second, where it gave 0.1 to 2 times the measured one, and it was far too high for a ferromagnetic iodide."}, "notes": ["The couplings are from the energies of collinear orders, with the relaxed crystal held. 10 runs were made, in cells of up to 32 atoms. The k-meshes have 18 to 40 points.", "The Curie–Weiss temperature is much rougher than an ordering temperature, and can have the wrong sign where couplings compete.", "With the same couplings, quantum spins S would have mean-field and Curie–Weiss temperatures (S + 1)/S times as large as these classical ones.", "With a U the couplings and magnons may still be too strong. Classical spins order too low, which can hide that in the temperature.", "The values leave out spin–orbit coupling.", "The remaining notes are on the crystal's structure and ground state.", "In our tests on five chlorides and bromides, the gap in r²SCAN with a U was up to 1.5 eV too narrow.", "With spin–orbit coupling a gap in r²SCAN+U+rVV10 is usually too narrow, so it needn't be nearer the real one than the gap without.", "r²SCAN+U+rVV10 can choose the wrong magnetic order, or give one to a crystal that really has none."], "caution": "Some of these results are doubtful; see the notes after them.", "values": {"neel_temperature_K": null}, "structure": {"cell": {"a": 6.969, "c": 6.61}, "sites": [["Fe", "1a", 0, 0, 0], ["Rh", "1b", 0, 0, 0.5], ["I", "6k", 0.3111, 0, 0.2599]], "relaxed_in": "r²SCAN+U+rVV10 (U = 2.5 eV on Fe)", "starting_structure": "a calculated one from the Alexandria database"}, "ground_state": {"method": "r²SCAN+U+rVV10", "program": "dft", "energy_above_hull_meV_per_atom": 70, "magnetic_order": "antiferromagnetic"}, "notes_on_the_results": {"notes": ["The fit is too poor for any of the figures below to be given as a value. Such a misfit comes from couplings of more than two spins, from orbitals that are filled differently in different orders, or from longer couplings than could be fitted.", "They are fitted to E = −Σ J e·e over pairs of unit vectors, so a positive J favours parallel spins. There are 2 couplings, out to 7.0 Å, which take in those of longer bonds. Of the couplings, 1 is too small to tell from none, and taken as none. The fit misses the energies by 9.7 meV per spin, where those energies span 33 meV per spin. The spins are Fe 5.0 μB, by the orders' net moments.", "The chief couplings in meV, each with the first atom's number of such neighbours and how their spins lie: Fe–Fe −10.3 (2 at 6.61 Å, opposed).", "All of one atom's couplings add up to: Fe +20.6 meV. In such a sum each counts as positive where it favours this order. In the model, parallel spins lie 21 meV per spin above this order, with the structure held.", "In the model this order is stable against every small turn, so no spiral, canting or other order lies lower.", "In a classical Monte Carlo (UppASD) it orders at 2.6 K, against 80 K in mean field. Its couplings of over a twentieth of the strongest join the spins only into chains. The Monte Carlo's figure then rests on what little holds the order together, and on the shape of the sample that was simulated, so it isn't given as a value. Whether and where the real crystal orders would also depend on quantum fluctuations and on the anisotropy, which is left out. The Curie–Weiss temperature is −80 K for these classical spins.", "Magnons, by UppASD's linear spin-wave theory without anisotropy: their band is 8.2 meV wide, and long waves travel at 8.3 km/s in the fastest direction. The long waves' speed in the slowest direction couldn't be settled.", "The remaining notes are on the crystal's structure and ground state.", "The crystal's relaxation began in space group C2/m with 8 atoms in the primitive cell, and ended within 0.03 Å of the higher symmetry of space group P-31m.", "The ground state's band edges weren't searched for again with spin–orbit coupling, so its gap with that may be too wide."]}, "run_times": {"this_property": ["r²SCAN+U+rVV10 single point, 10 runs (spin-polarised): from 15 s (16 atoms, 40 k-points) to 96 s (32 atoms, 18 k-points) on 16 vCPUs (Intel Xeon), summing to 6.8 min.", "UppASD, classical Heisenberg Monte Carlo temperature scan with the model's ground state and spin waves (2 spins and 2 couplings per cell, supercells of some thousands of spins): 26 s on 16 vCPUs (AMD EPYC).", "Together these used 1.9 vCPU-hours."]}}